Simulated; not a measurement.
{"material": "amorphous Sb₂₃Ag₂₀S₅₀Se₇", "nominal_atomic_percent": {"Ag": 20.0, "S": 50.0, "Sb": 23.0, "Se": 7.0}, "how_its_cells_were_made": "The learned potential PET-MAD-S 1.6 cooled 6 melts of about 100 atoms (starting temperature 1300 to 1500 K) at 15 to 16 K/ps, under 1 GPa and with its pressure corrected to DFT's, to 45% of their starting temperature, and then to 300 K in a few ps. VASP, in r²SCAN+rVV10 without spin, then relaxed each glass's atoms and volume at 0 K. The melts were cooled under a load, which was chosen to bring six trial glasses near their measured densities. So fast a quench leaves more disorder than a real glass has, and the composition may really crystallise or unmix.", "cell": "Number 6 of 6. One cell's values scatter about the glass's.", "atoms_in_the_cell": {"Ag": 20, "S": 51, "Sb": 24, "Se": 7}, "structure": {"method": "A learned potential's quench, last relaxed in r²SCAN+rVV10 by our DFT code.", "cubic_cell_side_angstrom": 13.531, "positions_angstrom": {"Ag": [[0.19, 7.45, 11.29], [8.6, 11.19, 7.09], [1.38, 0.48, 0.33], [4.07, 5.98, 13.16], [10.93, 12.69, 7.89], [6.45, 0.33, 8.83], [4.44, 11.9, 6.3], [0.28, 2.56, 1.9], [10.8, 12.94, 3.18], [12.8, 2.88, 6.31], [2.52, 10.12, 3.55], [4.42, 3.56, 2.94], [11.81, 6.12, 3.94], [13.49, 5.39, 7.61], [9.57, 11.08, 1.19], [0.04, 10.65, 2.26], [13.0, 8.77, 4.71], [5.25, 12.64, 2.02], [1.6, 4.77, 0.57], [13.45, 1.61, 10.21]], "S": [[11.06, 1.24, 9.23], [7.98, 9.24, 2.06], [0.66, 6.84, 5.62], [12.1, 11.0, 4.16], [11.34, 6.59, 12.11], [4.89, 10.86, 8.75], [6.89, 7.66, 12.68], [5.92, 8.02, 6.55], [11.6, 0.57, 5.55], [8.3, 12.99, 3.19], [5.28, 5.75, 1.72], [11.33, 6.69, 7.76], [3.07, 12.1, 0.6], [5.1, 11.01, 3.86], [3.61, 5.85, 10.78], [1.34, 13.01, 3.72], [4.19, 1.04, 9.51], [6.35, 4.02, 10.62], [3.51, 9.22, 12.04], [6.42, 6.27, 7.53], [1.31, 1.58, 6.97], [11.63, 9.52, 0.62], [9.03, 6.14, 1.84], [6.3, 11.09, 13.35], [10.2, 4.49, 1.41], [11.55, 1.41, 1.73], [2.08, 12.07, 8.99], [2.52, 10.01, 6.23], [10.83, 10.29, 7.22], [6.66, 2.85, 7.03], [6.73, 2.53, 3.6], [9.24, 4.88, 5.44], [3.46, 7.67, 3.85], [9.51, 3.02, 12.18], [13.05, 3.08, 12.53], [12.89, 12.55, 0.26], [5.83, 0.79, 12.35], [10.48, 8.08, 4.21], [1.59, 8.18, 9.25], [5.84, 1.27, 0.85], [9.08, 13.12, 13.24], [6.96, 12.93, 6.6], [11.17, 11.29, 10.88], [4.2, 0.87, 5.6], [6.72, 7.88, 4.64], [2.14, 10.27, 1.04], [6.82, 10.17, 8.9], [9.14, 8.33, 9.97], [12.73, 3.9, 3.98], [3.39, 4.5, 5.2], [9.25, 4.17, 8.9]], "Sb": [[13.38, 12.47, 5.61], [1.91, 5.75, 3.68], [8.28, 1.24, 1.51], [11.5, 4.27, 11.1], [6.7, 4.7, 5.41], [5.75, 8.97, 0.94], [4.45, 2.66, 11.38], [0.8, 10.24, 8.02], [7.2, 5.45, 0.26], [3.11, 7.5, 6.3], [7.39, 10.3, 4.22], [13.15, 10.63, 12.28], [11.24, 0.81, 12.72], [10.48, 3.06, 3.41], [9.44, 7.3, 6.22], [4.03, 8.36, 9.83], [2.12, 1.68, 4.55], [8.14, 2.39, 10.18], [3.68, 2.53, 7.44], [11.36, 8.81, 9.11], [4.31, 11.57, 11.94], [9.15, 10.06, 11.73], [7.98, 1.28, 5.4], [12.04, 7.09, 0.94]], "Se": [[2.74, 2.57, 1.09], [1.56, 4.99, 11.12], [1.01, 12.79, 10.83], [7.81, 11.76, 10.19], [1.07, 7.25, 0.42], [1.21, 3.76, 9.09], [10.46, 2.74, 7.64]]}}, "density": {"method": "The volume that VASP's r²SCAN+rVV10 gave after the learned potential's quench.", "known_error": "It was about 4% under the measured density in 32 chalcogenide glasses and films.", "g_per_cm3": 4.87}, "thermal_conductivity": {"method": "Calculated by the harmonic theory of Allen and Feldman, in r²SCAN+rVV10 without spin, by our plane-wave PAW DFT code. That relaxed the cell's atoms again at its volume, to 0.003 eV/Å, and found its force constants by perturbation theory, at 420 eV and Γ. They were interpolated to 4×4×4 wavevectors, with the long-ranged forces of the Born charges. A mode's diffusivity sums its couplings to the others by the heat flux, and we gave that sum's delta function a Gaussian's standard deviation of 0.42 meV, which is four spacings of the lower half of the modes. The modes have Bose–Einstein statistics, and the structure is frozen at every temperature. Anharmonicity, the long free paths of sound waves, any electrons' heat and a film's interfaces are left out.", "known_error": "It usually reads low, and it failed its check on changes. For about 35 chalcogenide glasses and films at room temperature, it gave a median of about 0.75 of the measured value, and 0.6 to 1.15 for eight in ten. Most bulk selenides read about 0.7, as did Ge₂Sb₂Te₅, the best-measured film, while one laboratory's films and two Te-rich glasses mostly read high. It followed the changes among bulk Ge–Ga–Se glasses, but among like tellurides it did worse than assuming none. Other temperatures are unchecked, and many such glasses soften or crystallise below 600 K.", "cautions": ["Some of these results are doubtful; see the notes after them."], "at_300_k_w_per_m_k": 0.228, "along_x_y_and_z_at_300_k_w_per_m_k": [0.227, 0.249, 0.208], "by_temperature_w_per_m_k": {"100 K": 0.188, "150 K": 0.209, "200 K": 0.219, "250 K": 0.225, "300 K": 0.228, "400 K": 0.231, "500 K": 0.233, "600 K": 0.234}, "notes_on_the_results": {"cautions": ["In this cell, some interpolated modes away from Γ are imaginary, and are left out."]}}, "run_times": ["r²SCAN+rVV10 relaxation, perturbation theory with a field and Allen–Feldman sums in our DFT code (102 atoms): 2,227 s on 16 vCPUs (AMD EPYC)."]}